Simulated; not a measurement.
{"formula": "TlCuPdF5", "space_group": "Imma", "property": "relaxed structure and formation energy", "method": {"name": "r²SCAN+U (U = 3 eV on Cu)", "program": "our DFT code", "known_error": "On oxides, oxysalts and halides of mono- and divalent Cu in our tests, each left out of the fit of its elements' energies, it missed measured formation enthalpies by 0.02 eV per atom on average. Its competing phases and elements may have used any of our builds. Put on one zero, their energies agreed within 0.13 meV per atom in nine of ten, but about one magnetic run in fifty ended in another state."}, "notes": ["A learned potential took the relaxation's first steps, and DFT finished it. No distortion of lower symmetry was looked for, except any that an order of spins or orbitals brings, so the crystal may be unstable against one.", "The values with spin–orbit coupling rest on a further run, with no atom moved and the spins started along c. All the others leave it out. In our tests on six compounds, our DFT code and VASP differed by 0.01 eV per atom on average in the coupling's effect on the formation energy.", "The hull is built from a list of measured and predicted phases of these elements, in the same method. Most of those were relaxed by a learned potential and then loosely by DFT, which in a few left the potential's cell as it was.", "The energies of the metals with a U, and of O₂, F₂ and Cl₂, each have a shift that is fitted to measured formation enthalpies.", "A label such as F1 counts that element's sites, in the structure's order.", "Our list of phases has no other structure of this formula, so none was compared.", "In our tests on five chlorides and bromides, the gap in r²SCAN with a U was up to 1.5 eV too narrow. We have tested no fluoride, whose gap may be several eV too narrow.", "r²SCAN+U can choose the wrong magnetic order, or give one to a crystal that really has none.", "Where Cu is beyond divalent, the gap and the moments can be false: r²SCAN with a U gave both to LaCuO₃, whose films are paramagnetic metals (Wang et al., arXiv:2504.07369, 2025)."], "caution": "Some of these results are doubtful; see the notes after them.", "structure": {"cell": {"a": 6.309, "b": 7.235, "c": 10.85}, "sites": [["Tl", "4e", 0, 0.25, 0.5849], ["Cu", "4a", 0, 0, 0], ["Pd", "4c", 0.25, 0.25, 0.25], ["F", "4e", 0, 0.25, 0.9444], ["F", "16j", 0.2467, 0.0579, 0.1207]], "relaxed_in": "r²SCAN+U (U = 3 eV on Cu)", "before_relaxation": {"source": "a calculated one, made by putting other elements into a structure from the Materials Project or the Crystallography Open Database and relaxing it with the learned potential PET-OMat", "space_group": "Imma", "cell": {"a": 6.269, "b": 7.406, "c": 11.086}, "sites": [["Tl", "4e", 0, 0.25, 0.6009], ["Cu", "4a", 0, 0, 0], ["Pd", "4c", 0.25, 0.25, 0.25], ["F", "4e", 0, 0.25, 0.9413], ["F", "16j", 0.247, 0.061, 0.1223]]}}, "values": {"formation_energy_eV_per_atom": -1.742, "energy_above_hull_meV_per_atom": 19, "band_gap_eV": 0.37, "gap_is_direct": true, "least_direct_gap_eV": 0.37, "density_g_per_cm3": 6.29, "volume_Å3_per_atom": 15.48, "magnetic_order": "antiferromagnetic", "kind_of_order_is_decided_in_this_method": true, "net_moment_μB_per_formula_unit": 0.0, "formation_energy_with_spin_orbit_eV_per_atom": -1.718, "band_gap_with_spin_orbit_eV": 0.34, "dimensions_of_bonding": 3, "is_polar": false, "nearest_neighbours_Å": {"Cu–F": 1.91, "Pd–F": 1.97, "Tl–F": 2.77}, "neighbours": {"Tl": "10 F (4 at 2.77, 4 at 3.08 and 2 at 3.17 Å)", "Cu": "6 F (2 at 1.91 and 4 at 2.08 Å) [CuF₆ octahedron, angles 83 to 97°]", "Pd": "4 F at 1.97 Å [PdF₄ square]", "F1": "2 Cu at 1.91 Å (143° apart) and 2 Tl at 3.17 Å", "F2": "1 Pd at 1.97 Å, 1 Cu at 2.08 Å (Pd–F–Cu 127°) and 2 Tl at 2.77 and 3.08 Å"}, "shortest_distances_of_other_pairs_Å": {"Pd–Pd": 3.15, "Cu–Cu": 3.62, "Cu–Pd": 3.62, "Tl–Cu": 3.75, "Tl–Pd": 3.96}, "lowest_mixture_of_other_formulas": [{"formula": "TlPdF3", "space_group": "Pm-3m", "share_of_atoms": 0.625, "formation_energy_eV_per_atom": -1.69, "structure_is_from": "the Materials Project"}, {"formula": "CuF2", "space_group": "P2_1/c", "share_of_atoms": 0.375, "formation_energy_eV_per_atom": -1.878, "structure_is_from": "the Materials Project"}], "energy_above_that_mixture_meV_per_atom": 19}, "notes_on_the_results": {"notes": ["Through its 10 F, Tl shares faces with 2 Tl and 4 Cu, edges with 2 Pd, and corners with 2 Tl and 4 Pd. Through its 6 F, Cu shares faces with 4 Tl, and corners with 2 Cu (Cu–F–Cu 143°) and 4 Pd. Through its 4 F, Pd shares edges with 2 Tl, and corners with 4 Tl and 4 Cu.", "The formation energy is relative to hcp Tl, Cu's fitted energy, fcc Pd (ferromagnetic in r²SCAN, unlike the real metal; the moments lower that metal by about 10 meV per Pd atom) and F₂'s fitted energy.", "Occupations of the d shells' natural orbitals, out of 1 for each spin, with U = 3 eV on Cu: Cu, majority 1.00 × 2, 0.99 × 3 and minority 1.00 × 3, 0.99, 0.19.", "The electrons with a U may settle in several states, and this is the lowest that a search found in this cell.", "The band gap is direct, at Γ.", "Spin–orbit coupling changes the gap by at most a third, and on average narrows the direct gaps by under a third of the least one, so the bands are taken not to be inverted by it."]}, "run_times": {"relaxation_and_ground_state": ["The learned potential PET-MAD, first guess at the structure, which DFT may not use (16 atoms): 9 s on 4 vCPUs (Intel Xeon).", "Our DFT code, r²SCAN+U single point, 8 runs (16 atoms): from 12 s (72 k-points, light settings) to 37 s (72 k-points, spin-polarised, light settings) on 4 vCPUs, summing to 2.9 min.", "Our DFT code, r²SCAN+U single point, 9 runs (spin-polarised): from 7 s (16 atoms, 128 k-points, light settings) to 63 s (32 atoms, 64 k-points, light settings) on 16 vCPUs, summing to 4.9 min.", "Our DFT code, r²SCAN+U search for the lowest filling of the orbitals, 2 runs (16 atoms, 16 k-points, spin-polarised, light settings): 18 s to 2.5 min each on 4 vCPUs (Intel Xeon).", "Our DFT code, r²SCAN+U relaxation, 3 runs (16 atoms, 144 k-points, spin-polarised): from 20 s (8 steps) to 23 s (2 steps) on 16 vCPUs, summing to 63 s.", "Our DFT code, r²SCAN+U single point with band energies, 3 runs (16 atoms, spin-polarised): from 11 s (144 k-points, bands at 5 k-points) to 51 s (144 k-points, bands at 154 k-points) on 16 vCPUs, summing to 81 s.", "Our DFT code, r²SCAN+U+SOC single point with band energies, 2 runs (16 atoms, 48 k-points): 24 s (bands at 11 k-points) and 41 s (with a search for the band edges over many further k-points) on 16 vCPUs (Intel Xeon).", "Together these used 2.6 vCPU-hours."]}}